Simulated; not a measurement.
{"formula": "MgCdTe2", "space_group": "Pmc2_1", "property": "point defect", "of": {"defect": "F on Te's site", "site": ["Te", "2a", 0, 0.1639, 0.6283]}, "method": {"name": "r²SCAN+rVV10 supercell at one k-point, searched from several starting structures in PBEsol, corrected for its size, and set against HSE06's band edges", "program": "VASP 6.6.1, with our DFT code for the band edges and the permittivity, and pydefect 0.10.1 for the correction", "known_error": "Twenty donors' levels were 0.15 eV from measured ones on average, but the seven deeper than 0.1 eV were 0.4 off and the worst 1.4; formation energies were 0.5 eV off for Schottky and Frenkel pairs, nearly all in halides, and a like calculation of neutral oxygen vacancies was 0.8 eV off."}, "notes": ["Charges from +1 to −3 were calculated, in a supercell of 48 atoms whose images lie 10.9 Å apart. There, at one mean-value k-point, away from Γ, VASP relaxed 19 defect structures with PBEsol, and then, with r²SCAN+rVV10, the best at each charge that the defect held. A relaxation stops, often at its first step in the second functional, once it is predicted to gain under 4 meV more in the first or 8 meV in the second, and that gain is counted. One that runs out of steps may have up to 50 meV left. The size correction (after Kumagai and Oba) uses a static permittivity of 8.3 to 8.8 by axis. Of two sites it is on the one that is lowest at a charge of +1, by 0.00 eV in PBEsol. Its other charges were started only there, and on another site its levels may differ.", "F₂ is taken as no richer than at 1000 K and 1 bar, and all else is at 0 K.", "The remaining notes are on the crystal's structure and ground state.", "The gap in r²SCAN+rVV10 is typically 20 to 30% too narrow, by our tests.", "With spin–orbit coupling a gap in r²SCAN+rVV10 is usually too narrow, so it needn't be nearer the real one than the gap without."], "caution": "Some of these results are doubtful; see the notes after them.", "structure": {"cell": {"a": 4.588, "b": 7.908, "c": 7.498}, "sites": [["Mg", "2a", 0, 0.1665, 0], ["Cd", "2b", 0.5, 0.3332, 0.4986], ["Te", "2a", 0, 0.1639, 0.6283], ["Te", "2b", 0.5, 0.3293, 0.1211]], "relaxed_in": "r²SCAN+rVV10", "starting_structure": "a calculated one from the Alexandria database"}, "values": {"host_band_gap_eV": 2.42, "stable_charges": [1, -1], "transition_levels": [{"charges": "+1/-1", "above_valence_band_eV": 1.54, "below_conduction_band_eV": 0.87}], "formation_energy_with_fermi_level_at_valence_band_top_eV": {"+1": 0.44, "0": 2.4, "-1": 3.53, "-2": 6.53}, "formation_energy_with_fermi_level_in_mid_gap_eV": 1.65, "growth_for_these_energies": {"favours_the_defect": "most", "chemical_potentials_from_elements_at_0_K_eV": {"F": -5.3, "Te": -1.03}, "in_equilibrium_with": ["elemental Cd", "solid MgF₂ from the Materials Project"]}, "capture_of_a_carrier": {"charge_before": 0, "captures": "electron", "zero_phonon_line_eV": 1.28, "relaxation_energy_eV": 1.23, "mean_phonon_energy_meV": 9, "huang_rhys_factor": 132.7, "classical_barrier_to_nonradiative_capture_eV": 0.0, "emission_peak_if_radiative_eV": null, "emission_width_at_300_K_eV": null}}, "ground_state": {"method": "r²SCAN+rVV10", "program": "our DFT code", "energy_above_hull_meV_per_atom": 4, "magnetic_order": "none"}, "notes_on_the_results": {"notes": ["Aligned by the mean electrostatic potential, HSE06's valence-band top lies 0.25 eV below r²SCAN+rVV10's, and its conduction-band bottom 0.11 eV above r²SCAN+rVV10's, whose gap is 2.06 eV with the supercell's settings. These values leave out spin–orbit coupling, which narrows the ground state's gap by 0.25 eV. Unless it is said below, a deep level stays put while those edges move, so its depth changes by that edge's shift.", "The level (+1/−1) takes more than one electron at once (negative U), and there the charge 0 lies 0.41 eV higher.", "At a charge of +1, it has 2 Mg at 1.92 Å, where Te had 2 Mg at 2.79 Å and 2 Cd at 2.83 Å (of which 2 Cd are now 4.22 to 4.24 Å away), and lies 1.0 Å off the site, and 2 Cd atoms have moved 0.7 Å away from the defect's site. At a charge of −1, it has 2 Mg at 1.91 Å, where Te had 2 Mg at 2.79 Å and 2 Cd at 2.83 Å (of which 2 Cd are now 3.28 to 3.44 Å away), and lies 1.3 Å off the site, and one Cd atom has moved 1.1 Å towards the defect's site.", "These energies put the crystal 4 meV per atom above its competing phases of other formulas, which is within the functional's error, so it is taken as level with them, which narrows the chemical potentials' range or fixes them.", "At a charge of 0 the defect can capture an electron from the conduction-band bottom, which frees 1.28 eV. The atoms then move, by 14.5 amu^½ Å in mass-weighted distance, and give 1.23 eV to phonons, so the emission peaks at 0.05 eV. Of that relaxation, 0.07 eV is the correction for the cell's size, mostly for the ions' polarisation beyond it. The motion and its forces are only those within the cell. By the forces that set off that motion, the phonons' mean energy is 9 meV, and so the Huang–Rhys factor is 133. That makes the band 0.25 eV wide at half its height in the cold, and 0.60 eV at 300 K. The two states' parabolas cross 0.00 eV up, which is the classical barrier to capture without light. Any error in HSE06's gap passes into these energies. This capture is at the level (0/−1), 1.13 eV above the valence-band top and 1.28 eV below the conduction-band bottom. That isn't among the levels above, since the state at a charge of 0 misses being stable by 0.41 eV where it comes nearest. In that state, with one unpaired electron and 37% of the atoms' spin on one Cd, it has 2 Mg at 1.91 Å, where Te had 2 Mg at 2.79 Å and 2 Cd at 2.83 Å (of which 2 Cd are now 3.41 to 3.75 Å away), and lies 1.1 Å off the site. Stiff modes rule the phonons' mean energy, so the Huang–Rhys factor is a lower bound. By these energies so much of what the capture frees goes to phonons that it would hardly give light, so its peak and width are only for information. In our tests in GaN, this method's emission peaks were 0.15 to 0.9 eV too low.", "With the Fermi level at the valence-band top, the formation energy is 9.40 eV at a charge of −3. By these runs that charge is never stable, and in a larger cell the defect may not keep it.", "At a charge of −2, where it isn't stable, the last carriers may be the band's own, which only so small a cell holds near the defect. Only the nearest neighbours are listed, so longer bonds may be left out. HSE06 often makes so wide a gap too narrow, by a few tenths of an eV or, in the widest, by over 2 eV, so levels may lie further from one edge or both than is given, and one just inside the true gap may be missed. The edges' error also passes into the formation energies of charged states, and of those with a shallow or localised carrier.", "Another form of this crystal is 1 meV per atom lower, so this one may be unstable to a distortion that this supercell can't hold."]}, "run_times": {"this_property": ["Our DFT code, r²SCAN single point, 2 runs (8 atoms): 8 s (45 k-points) and 16 s (144 k-points) on 4 vCPUs (AMD EPYC).", "Our DFT code, r²SCAN single point with band energies, 3 runs (8 atoms): from 9 s (45 k-points, bands at 4 k-points) to 16 s (45 k-points, bands at 48 k-points) on 4 vCPUs (AMD EPYC), summing to 37 s.", "Our DFT code, HSE06 single point with band energies (8 atoms, 45 k-points, bands at 2 k-points): 67 s on 16 vCPUs (AMD EPYC).", "Our DFT code, r²SCAN DFPT Γ-point phonons, permittivity and Born charges with their ground state (8 atoms, 54 k-points, 128-point k-mesh for the density and further k-points of its own for the field's response): 78 s on 16 vCPUs (AMD EPYC).", "pydefect, finite-size charge corrections, 25 runs: 1 to 3 s each on 4 vCPUs, summing to 52 s.", "Its runs, timed or not, include those on the perfect crystal, and any on an element, but not those behind its hull of competing phases."]}}